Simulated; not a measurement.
{"series": "surface segregation, as the dopant changes (crystal: Si; face: (110); cover: H)", "what_changes": "the dopant", "about": "These values are gathered from the members' own records, and the series may have further members that aren't given here. A pair of members is compared in the methods that have both. The methods disagree on it if two put it in opposite orders, each by more than any stated margin, and it's otherwise too close to tell if one is within that margin. Signs are counted likewise. A percentage is null where the mean size is within the margin. Agreement between methods doesn't show that they're right.", "quantities": [{"quantity": "the segregation energy from a deep layer to the lowest site in the outermost layer of the atoms that it replaces, with any cover left in place, in eV", "methods_and_checks": ["Plane-wave PAW DFT on slabs in the DFT code, with no zero-point terms. The structures were relaxed with r²SCAN+rVV10, and any other method is a single point on those. This sort of step missed our check against measurements. Against 6 measured segregation enthalpies on Si(001) and Ge(001), r²SCAN+rVV10 was off by 0.29 eV on average (53% of their mean size), and too low in 4. On the same structures the error was 0.30 eV (53%) in HSE06-D3(BJ), 0.26 eV (47%) in rev-vdW-DF2, 0.28 eV (51%) in RPBE. Of 9 differences over 0.3 eV between those cases, r²SCAN+rVV10 had the right sign in 8, and was off by 0.39 eV (72%) on average. The references are all one laboratory's, from growth that may not have reached equilibrium, and no compound was checked. RPBE has no dispersion term, so can put a state that dispersion binds, as it does a large adsorbed molecule, far too high. The methods' agreement is therefore also counted without it. "], "members": [{"member": "As", "note": "The program warned of one of its states in HSE06-D3(BJ).", "r²SCAN+rVV10": 0.43, "HSE06-D3(BJ)": 0.43, "rev-vdW-DF2": 0.42, "RPBE": 0.42}, {"member": "Bi", "note": "On a finer k-mesh, r²SCAN+rVV10 gives 0.17 eV. The program warned of one of its states in HSE06-D3(BJ).", "r²SCAN+rVV10": 0.09, "HSE06-D3(BJ)": 0.25, "rev-vdW-DF2": 0.04, "RPBE": -0.05}, {"member": "C", "r²SCAN+rVV10": -1.28, "HSE06-D3(BJ)": -1.38, "rev-vdW-DF2": -1.15, "RPBE": -1.26, "ωB97M-V": -1.23}, {"member": "Ge", "r²SCAN+rVV10": 0.12, "HSE06-D3(BJ)": 0.11, "rev-vdW-DF2": 0.11, "RPBE": 0.1, "ωB97M-V": 0.13}, {"member": "N", "note": "Its own record lists a doubt. The program warned of one of its states in HSE06-D3(BJ).", "r²SCAN+rVV10": -1.16, "HSE06-D3(BJ)": -1.27, "rev-vdW-DF2": -1.08, "RPBE": -1.09}, {"member": "P", "note": "The program warned of one of its states in HSE06-D3(BJ).", "r²SCAN+rVV10": 0.17, "HSE06-D3(BJ)": 0.15, "rev-vdW-DF2": 0.19, "RPBE": 0.16}, {"member": "Pb", "r²SCAN+rVV10": 0.11, "HSE06-D3(BJ)": 0.17, "rev-vdW-DF2": 0.06, "RPBE": 0.06, "ωB97M-V": 0.14}, {"member": "S", "note": "Its own record lists a doubt.", "r²SCAN+rVV10": -0.44, "HSE06-D3(BJ)": -0.7, "rev-vdW-DF2": -0.36, "RPBE": -0.5}, {"member": "Te", "note": "Its own record lists a doubt.", "r²SCAN+rVV10": 0.98, "HSE06-D3(BJ)": 0.92, "rev-vdW-DF2": 0.96, "RPBE": 1.01}], "agreement": {"margin": 0.03, "all methods but RPBE": {"on_each_member's_sign": {"agree": 9, "disagree": 0}, "on_each_pair's_order": {"agree": 31, "disagree": 3, "too_close_to_tell": 2}}, "all methods": {"on_each_member's_sign": {"agree": 8, "disagree": 1}, "on_each_pair's_order": {"agree": 31, "disagree": 4, "too_close_to_tell": 1}}, "HSE06-D3(BJ) against r²SCAN+rVV10": {"on_each_member's_sign": {"agree": 9, "disagree": 0}, "on_each_pair's_order": {"agree": 31, "disagree": 1, "too_close_to_tell": 4}, "mean_difference": -0.0378, "mean_absolute_difference_as_percent_of_the_mean_size": 16.3, "mean_absolute_difference_in_changes_between_members_as_percent_of_their_mean_size": 16.2}, "rev-vdW-DF2 against r²SCAN+rVV10": {"on_each_member's_sign": {"agree": 9, "disagree": 0}, "on_each_pair's_order": {"agree": 33, "disagree": 0, "too_close_to_tell": 3}, "mean_difference": 0.0189, "mean_absolute_difference_as_percent_of_the_mean_size": 9.4, "mean_absolute_difference_in_changes_between_members_as_percent_of_their_mean_size": 8.9}, "ωB97M-V against r²SCAN+rVV10": {"on_each_member's_sign": {"agree": 3, "disagree": 0}, "on_each_pair's_order": {"agree": 2, "disagree": 0, "too_close_to_tell": 1}, "mean_difference": 0.03, "mean_absolute_difference_as_percent_of_the_mean_size": 6.0, "mean_absolute_difference_in_changes_between_members_as_percent_of_their_mean_size": 2.9}, "RPBE against r²SCAN+rVV10": {"on_each_member's_sign": {"agree": 8, "disagree": 1}, "on_each_pair's_order": {"agree": 33, "disagree": 0, "too_close_to_tell": 3}, "mean_difference": -0.0189, "mean_absolute_difference_as_percent_of_the_mean_size": 8.6, "mean_absolute_difference_in_changes_between_members_as_percent_of_their_mean_size": 8.4}}}, {"quantity": "the segregation energy from a deep layer to the lowest site in the second outermost layer of the atoms that it replaces, with any cover left in place, in eV", "methods_and_checks": ["Plane-wave PAW DFT on slabs in the DFT code, with no zero-point terms. The structures were relaxed with r²SCAN+rVV10, and any other method is a single point on those. This sort of step missed our check against measurements. Against 6 measured segregation enthalpies on Si(001) and Ge(001), r²SCAN+rVV10 was off by 0.29 eV on average (53% of their mean size), and too low in 4. On the same structures the error was 0.30 eV (53%) in HSE06-D3(BJ), 0.26 eV (47%) in rev-vdW-DF2, 0.28 eV (51%) in RPBE. Of 9 differences over 0.3 eV between those cases, r²SCAN+rVV10 had the right sign in 8, and was off by 0.39 eV (72%) on average. The references are all one laboratory's, from growth that may not have reached equilibrium, and no compound was checked. RPBE has no dispersion term, so can put a state that dispersion binds, as it does a large adsorbed molecule, far too high. The methods' agreement is therefore also counted without it. "], "members": [{"member": "As", "note": "The program warned of one of its states in HSE06-D3(BJ).", "r²SCAN+rVV10": 0.11, "HSE06-D3(BJ)": 0.12, "rev-vdW-DF2": 0.1, "RPBE": 0.11}, {"member": "Bi", "note": "On a finer k-mesh, r²SCAN+rVV10 gives 0.06 eV. The program warned of one of its states in HSE06-D3(BJ).", "r²SCAN+rVV10": 0.02, "HSE06-D3(BJ)": 0.09, "rev-vdW-DF2": -0.01, "RPBE": -0.01}, {"member": "C", "r²SCAN+rVV10": -0.47, "HSE06-D3(BJ)": -0.5, "rev-vdW-DF2": -0.41, "RPBE": -0.4, "ωB97M-V": -0.49}, {"member": "Ge", "r²SCAN+rVV10": 0.0, "HSE06-D3(BJ)": 0.0, "rev-vdW-DF2": -0.01, "RPBE": 0.0, "ωB97M-V": -0.01}, {"member": "N", "note": "Its own record lists a doubt.", "r²SCAN+rVV10": -0.41, "HSE06-D3(BJ)": -0.43, "rev-vdW-DF2": -0.45, "RPBE": -0.32}, {"member": "P", "note": "The program warned of one of its states in HSE06-D3(BJ).", "r²SCAN+rVV10": 0.05, "HSE06-D3(BJ)": 0.05, "rev-vdW-DF2": 0.05, "RPBE": 0.06}, {"member": "Pb", "r²SCAN+rVV10": -0.14, "HSE06-D3(BJ)": -0.09, "rev-vdW-DF2": -0.16, "RPBE": -0.16, "ωB97M-V": -0.14}, {"member": "S", "note": "Its own record lists a doubt.", "r²SCAN+rVV10": 0.12, "HSE06-D3(BJ)": 0.06, "rev-vdW-DF2": 0.14, "RPBE": 0.16}, {"member": "Te", "note": "Its own record lists a doubt.", "r²SCAN+rVV10": -0.17, "HSE06-D3(BJ)": -0.2, "rev-vdW-DF2": -0.22, "RPBE": -0.3}], "agreement": {"margin": 0.03, "all methods but RPBE": {"on_each_member's_sign": {"agree": 7, "disagree": 0, "too_close_to_tell": 2}, "on_each_pair's_order": {"agree": 28, "disagree": 3, "too_close_to_tell": 5}}, "all methods": {"on_each_member's_sign": {"agree": 7, "disagree": 0, "too_close_to_tell": 2}, "on_each_pair's_order": {"agree": 27, "disagree": 3, "too_close_to_tell": 6}}, "HSE06-D3(BJ) against r²SCAN+rVV10": {"on_each_member's_sign": {"agree": 7, "disagree": 0, "too_close_to_tell": 2}, "on_each_pair's_order": {"agree": 29, "disagree": 0, "too_close_to_tell": 7}, "mean_difference": -0.00111, "mean_absolute_difference_as_percent_of_the_mean_size": 18.1, "mean_absolute_difference_in_changes_between_members_as_percent_of_their_mean_size": 19.0}, "rev-vdW-DF2 against r²SCAN+rVV10": {"on_each_member's_sign": {"agree": 7, "disagree": 0, "too_close_to_tell": 2}, "on_each_pair's_order": {"agree": 31, "disagree": 1, "too_close_to_tell": 4}, "mean_difference": -0.00889, "mean_absolute_difference_as_percent_of_the_mean_size": 16.1, "mean_absolute_difference_in_changes_between_members_as_percent_of_their_mean_size": 15.3}, "ωB97M-V against r²SCAN+rVV10": {"on_each_member's_sign": {"agree": 2, "disagree": 0, "too_close_to_tell": 1}, "on_each_pair's_order": {"agree": 3, "disagree": 0}, "mean_difference": -0.01, "mean_absolute_difference_as_percent_of_the_mean_size": 4.9, "mean_absolute_difference_in_changes_between_members_as_percent_of_their_mean_size": 4.3}, "RPBE against r²SCAN+rVV10": {"on_each_member's_sign": {"agree": 7, "disagree": 0, "too_close_to_tell": 2}, "on_each_pair's_order": {"agree": 31, "disagree": 0, "too_close_to_tell": 5}, "mean_difference": 0.00333, "mean_absolute_difference_as_percent_of_the_mean_size": 26.2, "mean_absolute_difference_in_changes_between_members_as_percent_of_their_mean_size": 29.0}}}, {"quantity": "the segregation energy from a deep layer to a bare top site, whose covering atom goes to the gas as half a molecule, in eV", "methods_and_checks": ["Plane-wave PAW DFT on slabs in the DFT code, with no zero-point terms. The structures were relaxed with r²SCAN+rVV10, and any other method is a single point on those. This sort of step missed our check against measurements. Against 6 measured segregation enthalpies on Si(001) and Ge(001), r²SCAN+rVV10 was off by 0.29 eV on average (53% of their mean size), and too low in 4. On the same structures the error was 0.30 eV (53%) in HSE06-D3(BJ), 0.26 eV (47%) in rev-vdW-DF2, 0.28 eV (51%) in RPBE. Of 9 differences over 0.3 eV between those cases, r²SCAN+rVV10 had the right sign in 8, and was off by 0.39 eV (72%) on average. The references are all one laboratory's, from growth that may not have reached equilibrium, and no compound was checked. RPBE has no dispersion term, so can put a state that dispersion binds, as it does a large adsorbed molecule, far too high. The methods' agreement is therefore also counted without it. "], "members": [{"member": "As", "note": "The program warned of one of its states in HSE06-D3(BJ).", "r²SCAN+rVV10": -0.95, "HSE06-D3(BJ)": -0.96, "rev-vdW-DF2": -0.94, "RPBE": -1.08}, {"member": "Bi", "note": "On a finer k-mesh, r²SCAN+rVV10 gives -1.43 eV. The program warned of one of its states in HSE06-D3(BJ).", "r²SCAN+rVV10": -1.51, "HSE06-D3(BJ)": -1.44, "rev-vdW-DF2": -1.53, "RPBE": -1.65}, {"member": "N", "note": "Its own record lists a doubt.", "r²SCAN+rVV10": -1.97, "HSE06-D3(BJ)": -2.07, "rev-vdW-DF2": -1.88, "RPBE": -1.97}, {"member": "P", "note": "The program warned of one of its states in HSE06-D3(BJ).", "r²SCAN+rVV10": -0.87, "HSE06-D3(BJ)": -0.91, "rev-vdW-DF2": -0.83, "RPBE": -1.0}, {"member": "S", "note": "Its own record lists a doubt. The program warned of one of its states in HSE06-D3(BJ).", "r²SCAN+rVV10": -1.24, "HSE06-D3(BJ)": -1.34, "rev-vdW-DF2": -1.08, "RPBE": -1.24}, {"member": "Te", "note": "Its own record lists a doubt. The program warned of one of its states in HSE06-D3(BJ).", "r²SCAN+rVV10": -1.34, "HSE06-D3(BJ)": -1.32, "rev-vdW-DF2": -1.24, "RPBE": -1.34}], "agreement": {"margin": 0.03, "all methods but RPBE": {"on_each_member's_sign": {"agree": 6, "disagree": 0}, "on_each_pair's_order": {"agree": 14, "disagree": 0, "too_close_to_tell": 1}}, "all methods": {"on_each_member's_sign": {"agree": 6, "disagree": 0}, "on_each_pair's_order": {"agree": 14, "disagree": 0, "too_close_to_tell": 1}}, "HSE06-D3(BJ) against r²SCAN+rVV10": {"on_each_member's_sign": {"agree": 6, "disagree": 0}, "on_each_pair's_order": {"agree": 14, "disagree": 0, "too_close_to_tell": 1}, "mean_difference": -0.0267, "mean_absolute_difference_as_percent_of_the_mean_size": 4.3, "mean_absolute_difference_in_changes_between_members_as_percent_of_their_mean_size": 17.0}, "rev-vdW-DF2 against r²SCAN+rVV10": {"on_each_member's_sign": {"agree": 6, "disagree": 0}, "on_each_pair's_order": {"agree": 15, "disagree": 0}, "mean_difference": 0.0633, "mean_absolute_difference_as_percent_of_the_mean_size": 5.3, "mean_absolute_difference_in_changes_between_members_as_percent_of_their_mean_size": 16.8}, "RPBE against r²SCAN+rVV10": {"on_each_member's_sign": {"agree": 6, "disagree": 0}, "on_each_pair's_order": {"agree": 15, "disagree": 0}, "mean_difference": -0.0667, "mean_absolute_difference_as_percent_of_the_mean_size": 5.1, "mean_absolute_difference_in_changes_between_members_as_percent_of_their_mean_size": 16.8}}}]}